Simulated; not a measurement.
{"formula": "LiScPdSn", "space_group": "F-43m", "property": "band gap under pressure", "method": {"name": "r²SCAN, from cells of slightly less and more volume with the shape and atoms relaxed, at 0 K", "program": "dft", "known_error": "In our tests of r²SCAN on nine mostly stiff crystals without moments, the gap's dE/d ln V was on average 1.0 eV from the measured one and its dE/dP 7 meV per GPa, though a soft crystal's error per GPa can be many times that."}, "notes": ["The slopes leave out spin–orbit coupling, which can change them.", "The remaining notes are on the crystal's structure and ground state.", "In an intermetallic compound, boride, carbide or silicide of a transition metal, the gap in r²SCAN can be too wide as well as too narrow."], "values": {"gap_slope_with_pressure_meV_per_GPa": 16.7, "gap_slope_with_log_volume_eV": -1.66, "least_direct_gap_slope_with_log_volume_eV": -1.64, "hydrostatic_bulk_modulus_GPa": 99.5}, "structure": {"cell": {"a": 6.494}, "sites": [["Li", "4a", 0, 0, 0], ["Sc", "4c", 0.25, 0.25, 0.25], ["Pd", "4b", 0.5, 0.5, 0.5], ["Sn", "4d", 0.75, 0.75, 0.75]], "relaxed_in": "r²SCAN", "starting_structure": "a calculated one from the Open Quantum Materials Database"}, "ground_state": {"method": "r²SCAN", "program": "dft", "energy_above_hull_meV_per_atom": 0, "band_gap_eV": 0.48, "band_gap_with_spin_orbit_eV": 0.49, "magnetic_order": "none"}, "notes_on_the_results": {"notes": ["With 2% less and more volume (steps of 0.02 in ln V), and the shape and atoms relaxed, the pressure changes by +2.08 and −1.90 GPa, which is a bulk modulus of 99.5 GPa.", "The r²SCAN gap changes by +34 meV when squeezed and by −33 meV when stretched, so dE/d ln V is −1.66 eV and dE/dP is 16.7 meV per GPa.", "The least direct gap changes by +33 meV when squeezed and by −32 meV when stretched, so its dE/d ln V is −1.64 eV and its dE/dP is 16.4 meV per GPa."]}, "run_times": {"this_property": ["r²SCAN relaxation in a fixed cell, 3 runs (4 atoms, 8×8×8 k-mesh, 1 step): 7 to 8 s each on 4 vCPUs (Intel Xeon), summing to 23 s.", "r²SCAN single point with band energies, 3 runs (4 atoms, 7×7×7 k-mesh, bands at 34 k-points): 7 to 8 s each on 4 vCPUs (Intel Xeon), summing to 23 s.", "Together these used 3.1 vCPU-minutes."]}}